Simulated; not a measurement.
{"formula": "BaPdAg2Ga4", "space_group": "R-3m", "property": "relaxed structure and formation energy", "method": {"name": "r²SCAN", "program": "dft", "known_error": "On alloys and other crystals with few anions or none in our tests, it missed measured formation enthalpies by 0.05 eV per atom and volumes by 1.5% on average. Its competing phases and elements may have used any of our builds. Put on one zero, their energies agreed within 0.13 meV per atom in nine of ten, but about one magnetic run in fifty ended in another state."}, "notes": ["A learned potential took the relaxation's first steps, and DFT finished it. No distortion of lower symmetry was looked for, except any that an order of spins or orbitals brings, so the crystal may be unstable against one.", "The hull is built from a list of measured and predicted phases of these elements, in the same method. Most of those were relaxed by a learned potential and then loosely by DFT, which in a few left the potential's cell as it was.", "In our tests the cohesive energies of 22 transition metals missed by 0.4 eV per atom on average, and a compound carries its elements' errors in proportion.", "The states at the Fermi level are averaged over about 0.1 eV.", "A label such as Ga1 counts that element's sites, in the structure's order.", "The formation energy is relative to bcc Ba, fcc Pd (ferromagnetic in r²SCAN, unlike the real metal; the moments lower that metal by about 10 meV per Pd atom), fcc Ag and α-Ga.", "Our list of phases has no other structure of this formula, so none was compared."], "structure": {"cell": {"a": 4.403, "c": 29.622}, "sites": [["Ba", "3a", 0, 0, 0], ["Pd", "3b", 0, 0, 0.5], ["Ag", "6c", 0, 0, 0.2317], ["Ga", "6c", 0, 0, 0.1342], ["Ga", "6c", 0, 0, 0.4095]], "relaxed_in": "r²SCAN", "before_relaxation": {"source": "a calculated one from the Alexandria database", "space_group": "R-3m", "cell": {"a": 4.467, "c": 29.573}, "sites": [["Ba", "3a", 0, 0, 0], ["Pd", "3b", 0, 0, 0.5], ["Ag", "6c", 0, 0, 0.2338], ["Ga", "6c", 0, 0, 0.1343], ["Ga", "6c", 0, 0, 0.4087]]}}, "values": {"formation_energy_eV_per_atom": -0.304, "energy_above_hull_meV_per_atom": 133, "cohesive_energy_eV_per_atom": 3.21, "band_gap_eV": 0.0, "states_at_fermi_level_per_eV_per_atom": 0.41, "unenhanced_sommerfeld_coefficient_mJ_per_K2_per_mol_of_atoms": 0.96, "density_g_per_cm3": 7.4, "volume_Å3_per_atom": 20.72, "magnetic_order": "none", "dimensions_of_bonding": 3, "is_polar": false, "nearest_neighbours_Å": {"Ag–Ga": 2.65, "Pd–Ga": 2.68, "Ba–Ga": 3.4}, "neighbours": {"Ba": "6 Ga at 3.40 Å [octahedron, angles 81 to 99°]", "Pd": "8 Ga (2 at 2.68 and 6 at 2.72 Å) and 6 Ag at 3.19 Å", "Ag": "7 Ga (3 at 2.65, 3 at 2.72 and 1 at 2.89 Å) and 3 Pd at 3.19 Å", "Ga1": "3 Pd at 2.72 Å, 4 Ag (3 at 2.72 and 1 at 2.89 Å) and 6 Ga (3 at 3.07 and 3 at 3.19 Å)", "Ga2": "3 Ag at 2.65 Å, 1 Pd at 2.68 Å, 3 Ga at 3.07 Å and 3 Ba at 3.40 Å"}, "shortest_distances_of_other_pairs_Å": {"Ba–Ag": 3.94}, "lowest_mixture_of_other_formulas": [{"formula": "BaGa4", "space_group": "I4/mmm", "share_of_atoms": 0.417, "formation_energy_eV_per_atom": -0.509, "structure_is_from": "the Materials Project"}, {"formula": "BaPd2Ga3", "space_group": "Cmcm", "share_of_atoms": 0.25, "formation_energy_eV_per_atom": -0.683, "structure_is_from": "Alexandria"}, {"formula": "Ag", "share_of_atoms": 0.25}, {"formula": "PdGa", "space_group": "P2_13", "share_of_atoms": 0.083, "formation_energy_eV_per_atom": -0.656, "structure_is_from": "the Materials Project"}], "energy_above_that_mixture_meV_per_atom": 133}, "notes_on_the_results": {"notes": ["No lower state came from starting with parallel spins."]}, "run_times": {"relaxation_and_ground_state": ["The learned potential PET-MAD, first guess at the structure, which DFT may not use (8 atoms): 11 s on 4 vCPUs (AMD EPYC).", "r²SCAN single point, 5 runs (8 atoms): from 12 s (242 k-points, light settings) to 27 s (675 k-points) on 4 vCPUs (Intel Xeon), summing to 94 s.", "r²SCAN relaxation (8 atoms, 338 k-points, 5 steps): 7 s on 16 vCPUs (AMD EPYC).", "r²SCAN single point with band energies (8 atoms, 338 k-points, bands at 156 k-points): 12 s on 16 vCPUs (Intel Xeon).", "Together these used 12 vCPU-minutes."]}}